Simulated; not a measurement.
{"material": "HfO2 with Y on 12.5% of the cation sites, Ce on 6.25% of the cation sites and compensating vacancies on 3.12% of the O sites, stress-free", "series": ["Fluorite oxides with 4 Y on cation sites, 2 Ce on cation sites and 2 anion vacancies, in a cell of 32 formula units, stress-free: the host changes", "HfO2 with 4 X on cation sites, 2 Ce on cation sites and 2 anion vacancies, in a cell of 32 formula units, stress-free: the element X changes", "HfO2 with 4 Y on cation sites, 2 X on cation sites and 2 anion vacancies, in a cell of 32 formula units, stress-free: the element X changes", "HfO2 with 2n Y on cation sites, n Ce on cation sites and n anion vacancies, in a cell of 32 formula units, stress-free: the number n changes"], "method": "Plane-wave PAW DFT in our DFT code, with static nuclei, in a neutral periodic cell of 32 formula units, Hf26Y4Ce2O62. Structures were searched with the learned potential PET-MAD, which also proposed the steps, and relaxed on r²SCAN+rVV10's forces at the k-point (¼, ¼, ¼). Values in r²SCAN, PBEsol and LDA are each relaxed again in that functional, on its own lattice, and HSE06's are single points on the r²SCAN+rVV10 structures. Energies, gaps and charges are taken on four k-points that include Γ, after a search for lower electronic states, which also tries spin in the main method, and in the others if the gap is narrow. A gap is between the last filled and the first empty level there, a defect's included. The smooth cutoff is centred at 570 eV, or 510 eV in HSE06. The cell's edges are free and its angles held, but for the monoclinic phase's own. The polar phase's long axis is a, its polar and spacer layers alternate along b, and its polar axis is c. Space groups are those of the pure oxides. Each phase was tested for a plateau by relaxing its atoms further, towards 0.001 eV/Å, and then its cell if they moved, and any fall of over 0.5 meV per formula unit was kept. The cations are in one fixed quasi-random arrangement. VASP 6.6.1 repeated the r²SCAN+rVV10 points at (¼, ¼, ¼) and 600 eV. Coordinations are Hoppe's effective ones, with their weighted bond lengths. PET-MAD tried each compensating vacancy or guest anion on each site in turn, separately in each stress-free phase. With several such vacancies that reaches only a few of their arrangements, so a phase's lowest one may lie several to tens of meV per formula unit under the one that is given. The search for the tetragonal phase leans against forms in which Hf and Zr lose their eighth bond, and of two searches for a sevenfold phase, one that keeps it whole is preferred to one that half collapses. Two cells' levels are lined up by the mean electrostatic potential at their O atoms. There is no vibrational, surface or interface energy.", "known_errors": ["The checks against measurements give mean differences, for r²SCAN+rVV10 unless another method is named. Our marks were set beforehand. A value's is in brackets, and changes between compositions or stresses have to be within 50% of their size, with 80% going the right way.", "The polar phase's lattice constants, against measured ones of HfO2 with Ce, Y or Zr and of ZrO2: 0.6% off on 16 values (mark 1%). This met our marks.", "The HSE06 gap, against a film of Hf0.5Zr0.5O2: 6% too high on 1 value (mark 10%). This met our marks.", "The tetragonal phase's energy over the monoclinic's at 0 K, against the heats of that change in hot HfO2 and ZrO2: 28% too high on 2 values (mark 30%); the change is 98% off. This missed our marks.", "Whether the dopants with which one lab found a high remanent polarisation (Y, La, Sr, Ba, Nd, Sm and Er) favour polar over monoclinic HfO2, at 6.25%, more than those with a low one (Al, Ga, In, Mg, Co and Ni): 42 of 42 pairs go the right way. This met our marks. The order within either group wasn't tested.", "Which way HfO2's phases move with more Y, Sr, Ba, Mg or Ce, against experiment: 5 of 6 go the right way. This met our marks. The wrong one is Mg's.", "Other dopants weren't checked, nor the effects of vacancies or strain.", "VASP's r²SCAN+rVV10 differs by 6% on 23 energies (of 36 meV per formula unit on average).", "In undoped crystals, on 33 energies (of 47 meV per formula unit on average), the differences from the RPA are 6% for r²SCAN+rVV10, 33% for r²SCAN, 13% for PBEsol, 35% for LDA and 50% for HSE06.", "A doped cell's stress-free phases are searched twice, the second time harder. So a lower form may remain.", "Another quasi-random arrangement of the dopants changed 84 energies between phases by 24% on average, and 28 meV per formula unit at most."], "doubts": ["Some of these results are doubtful; see the notes after them."], "energy_over_the_polar_phase_meV_per_formula_unit": {"monoclinic (P2₁/c)": {"r²SCAN+rVV10": 8.8, "r²SCAN": -10.8, "PBEsol": -8.5, "LDA": 10.9, "HSE06": -23.1, "r²SCAN+rVV10 in VASP": 9.3, "methods_agree_on_the_sign": "no"}, "antipolar orthorhombic (Pbca)": {"r²SCAN+rVV10": -5.4, "r²SCAN": -3.5, "HSE06": -1.3, "r²SCAN+rVV10 in VASP": -6.3, "methods_agree_on_the_sign": "too close to tell among these, but there is no value in PBEsol and LDA"}, "tetragonal (P4₂/nmc)": {"r²SCAN+rVV10": 2.3, "r²SCAN": 0.0, "PBEsol": 0.4, "LDA": -7.4, "HSE06": 3.6, "r²SCAN+rVV10 in VASP": 2.1, "methods_agree_on_the_sign": "no"}}, "lowest_of_these": {"r²SCAN+rVV10": "antipolar", "r²SCAN": "monoclinic", "PBEsol": "monoclinic", "LDA": "tetragonal", "HSE06": "monoclinic", "r²SCAN+rVV10 in VASP": "antipolar"}, "r²SCAN+rVV10_over_the_polar_phase_in_two_other_quasi_random_arrangements_searched_once_meV_per_formula_unit": [{"monoclinic": 1.2, "antipolar": 1.4, "tetragonal": -26.4}, {"monoclinic": -9.4, "antipolar": -10.2, "tetragonal": -30.2}], "changes": {"from": "HfO2, stress-free", "the monoclinic (P2₁/c) phase's energy over the polar phase's, in meV per formula unit": {"r²SCAN+rVV10": 53.0, "r²SCAN": 50.9, "PBEsol": 52.3, "LDA": 60.5, "HSE06": 46.2, "methods_agree_on_the_sign": "yes"}, "the antipolar orthorhombic (Pbca) phase's energy over the polar phase's, in meV per formula unit": {"r²SCAN+rVV10": 14.4, "r²SCAN": 12.5, "HSE06": 12.1, "methods_agree_on_the_sign": "yes among these, but there is no value in PBEsol and LDA"}, "the tetragonal (P4₂/nmc) phase's energy over the polar phase's, in meV per formula unit": {"r²SCAN+rVV10": -79.0, "r²SCAN": -82.7, "PBEsol": -74.9, "LDA": -75.7, "HSE06": -73.6, "methods_agree_on_the_sign": "yes"}, "the polar phase's gap, in eV": {"r²SCAN+rVV10": -2.92, "r²SCAN": -2.95, "PBEsol": -2.58, "LDA": -2.54, "HSE06": -2.63, "methods_agree_on_the_sign": "yes"}, "the polar phase's last filled and first empty levels, in eV": {"HSE06": [0.1, -2.53]}}, "phases": {"polar orthorhombic (Pca2₁)": {"search": "PET-MAD relaxed 283 starts, of which 210 kept this phase, and r²SCAN+rVV10 refined 5.", "r²SCAN+rVV10": {"a_b_c_A": [5.226, 5.109, 5.12], "volume_per_cation_site_A3": 34.17, "by_element": {"Y": {"coordination": 6.7, "bond_A": 2.289, "bader_charge_e": 2.25}, "Hf": {"coordination": 6.6, "bond_A": 2.128, "bader_charge_e": 2.73}, "Ce": {"coordination": 7.6, "bond_A": 2.315, "bader_charge_e": 2.4}, "O": {"coordination": 3.4, "bond_A": 2.152, "bader_charge_e": -1.37}}, "mean_anion_shifts_from_fluorite_A": {"tetragonal_along_a": 0.266, "polar_along_c": 0.161, "antipolar_along_c": 0.168}, "rms_shift_from_the_pure_phase_A": 0.32}, "r²SCAN": {"a_b_c_A": [5.243, 5.12, 5.134]}, "PBEsol": {"a_b_c_A": [5.219, 5.105, 5.115]}, "LDA": {"a_b_c_A": [5.17, 5.065, 5.072]}, "gap_eV": {"r²SCAN+rVV10": 2.06, "r²SCAN": 2.03, "PBEsol": 1.8, "LDA": 1.83, "HSE06": 3.51}, "lowest_sites_found": [{"what": "anion vacancy", "bonded_sites": ["Hf", "Hf", "Y"], "nearest_dopant_A": 2.2, "nearest_vacancy_A": 5.8}, {"what": "anion vacancy", "bonded_sites": ["Hf", "Hf", "Y"], "nearest_dopant_A": 2.0, "nearest_vacancy_A": 5.8}]}, "monoclinic (P2₁/c)": {"search": "PET-MAD relaxed 235 starts, of which 162 kept this phase, and r²SCAN+rVV10 refined 18.", "r²SCAN+rVV10": {"a_b_c_A": [5.348, 5.184, 5.196], "angles_deg": [90.0, 90.0, 98.7], "volume_per_cation_site_A3": 35.6, "by_element": {"Y": {"coordination": 6.6, "bond_A": 2.272, "bader_charge_e": 2.25}, "Hf": {"coordination": 6.5, "bond_A": 2.121, "bader_charge_e": 2.71}, "Ce": {"coordination": 6.7, "bond_A": 2.268, "bader_charge_e": 2.4}, "O": {"coordination": 3.3, "bond_A": 2.142, "bader_charge_e": -1.36}}}, "r²SCAN": {"a_b_c_A": [5.367, 5.202, 5.207], "angles_deg": [90.0, 90.0, 98.9]}, "PBEsol": {"a_b_c_A": [5.343, 5.186, 5.199], "angles_deg": [90.0, 90.0, 99.2]}, "LDA": {"a_b_c_A": [5.293, 5.141, 5.158], "angles_deg": [90.0, 90.0, 99.1]}, "gap_eV": {"r²SCAN+rVV10": 2.12, "r²SCAN": 2.12, "PBEsol": 1.91, "LDA": 1.94, "HSE06": 3.72}, "last_filled_and_first_empty_levels'_shifts_from_the_polar_phase_eV": {"HSE06": [-0.08, 0.13]}, "lowest_sites_found": [{"what": "anion vacancy", "bonded_sites": ["Hf", "Hf", "Y"], "nearest_dopant_A": 2.2, "nearest_vacancy_A": 6.2}, {"what": "anion vacancy", "bonded_sites": ["Hf", "Hf", "Hf"], "nearest_dopant_A": 3.6, "nearest_vacancy_A": 6.2}]}, "antipolar orthorhombic (Pbca)": {"search": "PET-MAD relaxed 171 starts, of which 167 kept this phase, and r²SCAN+rVV10 refined 9.", "r²SCAN+rVV10": {"a_b_c_A": [5.224, 5.094, 5.118], "volume_per_cation_site_A3": 34.04, "by_element": {"Y": {"coordination": 6.8, "bond_A": 2.291, "bader_charge_e": 2.25}, "Hf": {"coordination": 6.6, "bond_A": 2.131, "bader_charge_e": 2.72}, "Ce": {"coordination": 7.5, "bond_A": 2.315, "bader_charge_e": 2.4}, "O": {"coordination": 3.4, "bond_A": 2.153, "bader_charge_e": -1.36}}}, "r²SCAN": {"a_b_c_A": [5.237, 5.106, 5.132]}, "gap_eV": {"r²SCAN+rVV10": 2.12, "r²SCAN": 2.09, "HSE06": 3.57}, "last_filled_and_first_empty_levels'_shifts_from_the_polar_phase_eV": {"HSE06": [-0.06, 0.0]}, "lowest_sites_found": [{"what": "anion vacancy", "bonded_sites": ["Hf", "Hf", "Hf"], "nearest_dopant_A": 3.5, "nearest_vacancy_A": 3.0}, {"what": "anion vacancy", "bonded_sites": ["Hf", "Hf", "Y"], "nearest_dopant_A": 2.0, "nearest_vacancy_A": 3.0}]}, "tetragonal (P4₂/nmc)": {"search": "PET-MAD relaxed 171 starts, of which 170 kept this phase, and r²SCAN+rVV10 refined 18.", "r²SCAN+rVV10": {"a_b_c_A": [5.174, 5.119, 5.118], "volume_per_cation_site_A3": 33.89, "by_element": {"Y": {"coordination": 7.3, "bond_A": 2.308, "bader_charge_e": 2.25}, "Hf": {"coordination": 6.6, "bond_A": 2.135, "bader_charge_e": 2.73}, "Ce": {"coordination": 7.7, "bond_A": 2.319, "bader_charge_e": 2.41}, "O": {"coordination": 3.4, "bond_A": 2.159, "bader_charge_e": -1.37}}, "rms_shift_from_the_pure_phase_A": 0.25, "share_of_Hf_and_Zr_with_eight_bonds_of_those_that_vacancies_allow": 0.67}, "r²SCAN": {"a_b_c_A": [5.216, 5.124, 5.149]}, "PBEsol": {"a_b_c_A": [5.164, 5.114, 5.113]}, "LDA": {"a_b_c_A": [5.111, 5.071, 5.067]}, "gap_eV": {"r²SCAN+rVV10": 2.14, "r²SCAN": 2.05, "PBEsol": 1.9, "LDA": 1.97, "HSE06": 3.62}, "last_filled_and_first_empty_levels'_shifts_from_the_polar_phase_eV": {"HSE06": [-0.03, 0.07]}, "lowest_sites_found": [{"what": "anion vacancy", "bonded_sites": ["Hf", "Hf", "Hf", "Hf"], "nearest_dopant_A": 4.2, "nearest_vacancy_A": 3.3}, {"what": "anion vacancy", "bonded_sites": ["Hf", "Hf", "Hf", "Y"], "nearest_dopant_A": 2.1, "nearest_vacancy_A": 3.3}]}, "non-polar orthorhombic (Pbcn)": {"search": "PET-MAD relaxed 403 starts, of which 43 kept this phase, and r²SCAN+rVV10 refined 7.", "not_found": "In r²SCAN+rVV10 it relaxed to a structure nearer to the polar phase. It ended 0.27 Å rms from the pure polar phase, with 3 atoms over 0.7 Å from its sites, and 30% of the way to the tetragonal phase. That end lies at +45.1 meV per formula unit from the polar phase."}}, "r²SCAN+rVV10_structure_of_the_polar_phase": {"cell_A": [[10.451, 0.0, 0.0], [0.0, 10.218, 0.0], [0.0, 0.0, 10.24]], "fractional_positions": {"Y": "0.0055 0.0178 0.0056; 0.4963 0.5064 0.5009; 0.4979 0.7441 0.7604; 0.7390 0.5108 0.2574", "Hf": "0.0143 0.0052 0.4946; 0.0030 0.2458 0.2550; 0.9828 0.2432 0.7419; 0.0186 0.5163 0.9905; 0.0038 0.5067 0.5032; 0.9865 0.7439 0.2503; 0.9860 0.7531 0.7528; 0.2376 0.0060 0.2505; 0.2296 0.0106 0.7483; 0.2649 0.2427 0.9894; 0.2654 0.2386 0.4982; 0.2384 0.5150 0.7456; 0.2626 0.7486 0.9992; 0.2645 0.7493 0.5090; 0.5178 0.9965 0.0086; 0.5105 0.0062 0.5014; 0.4866 0.2333 0.7568; 0.5015 0.5094 0.0016; 0.4850 0.7419 0.2532; 0.7351 0.9928 0.2622; 0.7324 0.0078 0.7433; 0.7437 0.2443 0.9769; 0.7649 0.2397 0.4833; 0.7619 0.5036 0.7552; 0.7650 0.7370 0.9995; 0.7620 0.7360 0.5059", "Ce": "0.2367 0.5003 0.2547; 0.5002 0.2468 0.2448", "O": "0.1507 0.1523 0.1319; 0.1180 0.1365 0.3769; 0.1310 0.1492 0.6236; 0.1124 0.1588 0.8703; 0.0601 0.4053 0.1552; 0.1389 0.3817 0.4197; 0.0799 0.4060 0.6748; 0.1753 0.4094 0.9197; 0.1269 0.6527 0.1190; 0.1077 0.6393 0.3782; 0.1330 0.6416 0.6216; 0.1200 0.6471 0.8683; 0.0676 0.9158 0.1926; 0.1808 0.9091 0.4299; 0.0635 0.9150 0.6720; 0.1811 0.9104 0.9197; 0.3873 0.1041 0.1180; 0.3664 0.1097 0.3760; 0.3797 0.1116 0.6219; 0.3634 0.1103 0.8683; 0.3543 0.3633 0.1323; 0.3812 0.3619 0.3841; 0.3559 0.3607 0.6483; 0.4235 0.3484 0.9045; 0.3879 0.6141 0.1263; 0.3602 0.6243 0.3781; 0.3756 0.6173 0.6324; 0.3624 0.6051 0.8830; 0.3160 0.8421 0.1786; 0.4297 0.8484 0.4266; 0.3158 0.8544 0.6745; 0.4282 0.8408 0.9417; 0.6549 0.1211 0.1190; 0.6197 0.1252 0.3764; 0.6338 0.1631 0.6238; 0.6074 0.1229 0.8784; 0.6373 0.3814 0.0965; 0.6391 0.3725 0.3985; 0.6503 0.3544 0.8147; 0.6242 0.6491 0.1269; 0.6163 0.6480 0.3798; 0.6466 0.6096 0.6303; 0.6299 0.6092 0.8859; 0.5689 0.9065 0.1840; 0.6800 0.9016 0.4302; 0.5703 0.9226 0.6689; 0.6733 0.8890 0.9113; 0.8885 0.1868 0.1106; 0.8717 0.1092 0.3629; 0.8807 0.1119 0.6145; 0.8550 0.1190 0.8615; 0.8915 0.3646 0.3711; 0.8406 0.3654 0.6236; 0.8964 0.3701 0.8966; 0.8862 0.6086 0.1232; 0.8677 0.6176 0.3856; 0.8932 0.6177 0.6311; 0.8724 0.6146 0.8752; 0.8250 0.8506 0.1636; 0.9237 0.8489 0.4206; 0.8148 0.8438 0.6738; 0.9243 0.8419 0.9196"}}, "notes_on_the_results": {"doubts": ["The cell that is listed as the polar phase is strongly distorted, and lies 40% of the way to the tetragonal phase. The other energies count from it.", "In PBEsol, the antipolar phase distorted past our own limits for counting it as that phase. It ended 0.26 Å rms from the pure antipolar phase, with 5 atoms over 0.7 Å from its sites, and 23% of the way to the polar phase.", "In LDA, the antipolar phase distorted past our own limits for counting it as that phase. It ended 0.27 Å rms from the pure antipolar phase, with 5 atoms over 0.7 Å from its sites, and 24% of the way to the polar phase.", "The cell that is listed as tetragonal is so only on average. It has distorted with the cell's own period, and only 67% of the Hf and Zr that could have eight bonds keep them. An undistorted tetragonal phase would lie higher."]}, "run_times": ["one phase's search with PET-MAD, and its r²SCAN+rVV10 relaxations in our DFT code, 20 runs (94 atoms): 729 to 5,649 s each on 8 vCPUs (AMD EPYC, AMD EPYC 9755, Intel Xeon).", "tighter r²SCAN+rVV10 relaxations of the phases in our DFT code, 12 runs (94 atoms): 73 to 289 s each on 8 vCPUs (AMD EPYC, Intel Xeon).", "r²SCAN+rVV10 single points in our DFT code, with a search for lower electronic states and Bader charges (94 atoms): 2,049 s on 8 vCPUs (Intel Xeon).", "the phases, bands and saddle relaxed again in r²SCAN, in our DFT code, with steps from PET-MAD (94 atoms): 1,014 s on 8 vCPUs (Intel Xeon).", "tighter r²SCAN relaxations of the phases in our DFT code (94 atoms): 264 s on 8 vCPUs (Intel Xeon).", "r²SCAN single points in our DFT code, with a search for lower electronic states (94 atoms): 788 s on 8 vCPUs (AMD EPYC).", "the phases, bands and saddle relaxed again in PBEsol, in our DFT code, with steps from PET-MAD (94 atoms): 842 s on 8 vCPUs (Intel Xeon).", "tighter PBEsol relaxations of the phases in our DFT code (94 atoms): 268 s on 8 vCPUs (Intel Xeon).", "PBEsol single points in our DFT code, with a search for lower electronic states (94 atoms): 392 s on 8 vCPUs (Intel Xeon).", "the phases, bands and saddle relaxed again in LDA, in our DFT code, with steps from PET-MAD (94 atoms): 584 s on 8 vCPUs (Intel Xeon).", "tighter LDA relaxations of the phases in our DFT code (94 atoms): 243 s on 8 vCPUs (Intel Xeon).", "LDA single points in our DFT code, with a search for lower electronic states (94 atoms): 394 s on 8 vCPUs (Intel Xeon).", "HSE06 single points in our DFT code, with a search for lower electronic states (94 atoms): 3,485 s on 16 vCPUs (Intel Xeon).", "r²SCAN+rVV10 single points in our DFT code, with a search for lower electronic states, 2 runs (94 atoms): 368 to 649 s each on 8 vCPUs (AMD EPYC 9755, Intel Xeon)."]}